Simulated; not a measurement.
{"formula": "K3Li3MgBr8", "space_group": "R-3m", "property": "refractive index and optical absorption", "method": {"name": "r²SCAN+rVV10 by independent particles, moved to HSE06's gap, without excitons, local fields, phonons or spin–orbit coupling", "program": "dft", "known_error": "In our tests on 54 crystals with direct gaps over 1.2 eV, it missed the refractive index measured below the gap by 3% on average, while Abbe numbers were about a quarter too high, and absorption near the edge was often only half the measured."}, "notes": ["The onsets rest on HSE06's gap, which is too narrow in such halides, and leave out excitons, which lower a real edge and so take back part of that error. In our tests on five, that gap lay from 1.5 eV under the measured edge of absorption to 0.3 above it.", "The remaining notes are on the crystal's structure and ground state.", "The gap of a halide in r²SCAN+rVV10 is typically 25 to 35% too narrow, by our tests."], "caution": "Some of these results are doubtful; see the notes after them.", "structure": {"cell": {"a": 8.071, "c": 22.181}, "sites": [["K", "9d", 0.5, 0, 0.5], ["Li", "9e", 0.5, 0, 0], ["Mg", "3a", 0, 0, 0], ["Br", "6c", 0, 0, 0.2656], ["Br", "18h", 0.1625, 0.8375, 0.0665]], "relaxed_in": "r²SCAN+rVV10", "starting_structure": "a calculated one from the Alexandria database"}, "values": {"refractive_index_at_long_wavelengths": 1.71, "electronic_permittivity": 2.94, "refractive_index_at_589_nm": 1.74, "refractive_index_at_589_nm_by_polarisation": {"across c": 1.74, "along c": 1.75}, "birefringence_at_long_wavelengths": 0.008, "birefringence_at_589_nm": 0.009, "abbe_number": 38, "onset_of_direct_absorption_at_1_per_μm_eV": 5.49, "onset_above_band_gap_eV": 0.03, "onset_of_direct_absorption_at_10_per_μm_eV": 6.47, "direct_absorption_at_589_nm_per_μm": 0, "efficiency_of_an_ideal_solar_cell_0.5_μm_thick_by_direct_absorption_percent": 0.0}, "ground_state": {"method": "r²SCAN+rVV10", "program": "dft", "energy_above_hull_meV_per_atom": 39, "magnetic_order": "none"}, "notes_on_the_results": {"notes": ["Every transition is moved up by 0.59 eV, which makes the least direct gap 5.46 eV, as in HSE06. That is also its band gap.", "The transition across r²SCAN+rVV10's least direct gap, at Γ, is allowed: its Kane energy 2|p|²/m is 4.22 eV, as a mean over polarisations (6.3 across c and 0.00 along c). That is summed over the 2 transitions within about 0.03 eV of the lowest.", "Some polarisation reaches 1 per μm at 5.47 eV, and at 5.66 eV all of them do, a spread of 0.19 eV. By axis, it is first reached at 5.47 eV across c and 5.66 eV along c.", "Up to 12 eV, the mean ε₂, smoothed by 0.1 eV, has peaks of 5.2 at 8.4 eV and 5.5 at 10.6 eV.", "Spin–orbit coupling, which is left out, narrows the least direct gap by 0.19 eV, and may move the onsets by as much."]}, "run_times": {"this_property": ["HSE06 single point with band energies (15 atoms, 16 k-points, bands at 2 k-points): 15 s on 16 vCPUs (AMD EPYC).", "r²SCAN+rVV10 single point with independent-particle optics (15 atoms, 50 k-points, 126 bands, k·p interpolation between the k-points): 74 s on 4 vCPUs (Intel Xeon).", "r²SCAN+rVV10 single point with independent-particle optics (15 atoms, 50 k-points, 1 k-point for the optics, 42 empty bands): 43 s on 4 vCPUs (Intel Xeon).", "Together these used 12 vCPU-minutes."]}}